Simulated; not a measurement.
{"subject": "Diffusion of Be along the (11-21)[1-100] symmetric tilt boundary of Ru (hcp)", "series": ["Solutes and the host's own atoms diffusing along the (11-21)[1-100] symmetric tilt boundary of Ru (hcp), in which the moving element changes", "Diffusion of Be along grain boundaries of Ru (hcp), in which the boundary changes", "Diffusion of Be along the (11-21)[1-100] symmetric tilt boundary of metals, in which the host changes"], "method": "Plane-wave PAW r²SCAN, at a cutoff of 450 eV, with no spin–orbit coupling, zero-point energy, tunnelling or entropy. The periodic cell has 160 sites and one defect, 9.4 Å from its images. Its size is fixed, as are the atoms at its second boundary, 12.9 Å away. The perfect crystal's cell has 96 sites, and meshes that are about as dense. A learned potential proposed the defect's forms and the hops between them, some of several atoms at once, within about 4.5 Å of the boundary. An optimiser of ours then relaxed on r²SCAN's forces the forms that might be lowest, and the forms and saddles of the lowest routes, aiming at 0.03 eV/Å, on 5 k-points and with a Gaussian smearing of 0.25 eV. Those runs had no spin. It passed by those of the host's hops that the potential, corrected by the case's DFT results, put about 0.3 eV or more under their route's top. Hops in which atoms pass from site to site in a ring round the cell were left out. Each relaxed hop was traced from end to end, in steps that move no atom by more than about 1 Å, so a short one may have no points but its ends and its top. No frequencies were calculated. Each energy is a single point on 29 k-points, with a search for lower electronic states, extrapolated from a smearing of 0.15 eV. There the program solves a few k-points and interpolates to the rest, and the search's trials take a coarser mesh. The other methods are such single points on r²SCAN's deciding structures, on 29 k-points, scaled to their own volume of Ru: PBEsol (360 eV, lengths × 0.9954) and RPBE (360 eV, lengths × 1.0116). Lengths, charges and moments are r²SCAN's. A route is a chain of hops that carries Be on without end, at least partly along the named direction, and its migration barrier is its highest point over that defect's lowest form. A guest and its vacancy or extra atom travel together, within about half the cell's width, so routes on which they part are left out. Each activation energy counts from the lowest state in its own cell, so where the boundary binds the mover it can have a higher one than the crystal and still carry more. An activation energy adds the cost of forming that defect from the lowest state of Be in the same cell, with the host's atoms taken from or given to the perfect crystal.", "known_errors": "In random cases without a gap, a second search, twice as hard and on another potential, changed the easiest direction's value by 0.03 eV on average (2% of the mean value), and by over 0.1 eV in 4 of 32, and the other direction's by 0.02 eV on average (1% of the mean value), and by over 0.1 eV in 3 of 32. In tests, mostly of metals' grain boundaries, a new search in a cell of about twice the area changed the easiest direction's value by 0.15 eV on average (8% of the mean value), and by over 0.1 eV in 7 of 12, and the other direction's by 0.13 eV on average (6% of the mean value), and by over 0.1 eV in 3 of 11. One ordered boundary or interface at 0 K isn't a real one, which is more disordered and has many routes.", "lab_check": "This sort missed its lab check, of activation energies in metals. Differences between guests in one metal were off by 0.41 eV, or 148% of their measured size. Differences between metals' self-diffusion were off by 0.50 eV, or 54% of their measured size. Most guests' measurements are of the triple product, which includes segregation, and were compared with the route's top over the guest in the perfect crystal. The median of three of our higher-energy boundaries stood for a polycrystal. Each was taken in its easiest direction, though a real polycrystal needs the harder ones too.", "clean_boundary": {"method": "r²SCAN", "crystal": "hcp", "disorientation_deg": 35.21, "energy_J_m2": 0.995, "excess_volume_A": 0.05, "work_of_separation_J_m2": 6.13, "roomiest_hole_radius_A": 1.89, "roomiest_hole_radius_in_the_bulk_A": 1.89, "repeat_in_coincidence_cells": 1, "found_by": "A search of 2,897 trials on interatomic potentials, ranked by the learned PET-MAD, varied the grains' slide, the boundary's number of atoms and its repeat, at the crystal's composition. r²SCAN relaxed the lowest candidates, and this is the lowest of those that ended soundly, or the simplest that ties with it."}, "in_the_perfect_crystal": [{"defect": "Be on a site", "searched": {"PET-MAD": {"starts": 5, "forms": 1}, "r²SCAN": {"forms": 1}}, "forms": [{"form": "A", "Be": {"neighbours_A": {"Ru": [2.63, 2.63, 2.63, 2.63, 2.63, 2.63, 2.69, 2.7, 2.7, 2.7, 2.7, 2.7]}, "next_atom_beyond_those_A": 3.78, "Voronoi_volume_A3": 13.3, "from_the_nearest_Ru_site_A": 0.0, "Bader_charge_e": 1.41}, "over_the_lowest_form_eV": {"r²SCAN": 0.0}}], "lowest_form_over_the_lowest_state_of_Be_here_eV": {"r²SCAN": 0.0, "PBEsol": 0.0, "RPBE": 0.0}}, {"defect": "Be in place of Ru, with one Ru vacancy", "searched": {"PET-MAD": {"starts": 40, "forms": 10, "paths": 28}, "r²SCAN": {"forms": 8, "paths": 2, "further_tops_looked_at": 1}}, "forms": [{"form": "A", "Be": {"neighbours_A": {"Ru": [2.58, 2.58, 2.62, 2.63, 2.63, 2.67, 2.67, 2.68, 2.68, 2.69, 2.69]}, "next_atom_beyond_those_A": 3.72, "Voronoi_volume_A3": 14.1, "from_the_nearest_Ru_site_A": 0.06, "Bader_charge_e": 1.38}, "emptiest_Ru_site_before_it_was_emptied": {"neighbours_A": {"Ru": [2.64, 2.64, 2.64, 2.64, 2.64, 2.64, 2.7, 2.7, 2.7, 2.7, 2.7, 2.7]}, "next_atom_beyond_those_A": 3.78, "Voronoi_volume_A3": 13.5}, "nearest_atom_to_that_site_now_A": 2.59, "Be_to_that_A": 2.7, "over_the_lowest_form_eV": {"r²SCAN": 0.0}}, {"form": "B", "Be": {"neighbours_A": {"Ru": [2.58, 2.58, 2.61, 2.61, 2.64, 2.65, 2.66, 2.66, 2.67, 2.71, 2.75]}, "next_atom_beyond_those_A": 3.73, "Voronoi_volume_A3": 14.1, "from_the_nearest_Ru_site_A": 0.09, "Bader_charge_e": 1.38}, "emptiest_Ru_site_before_it_was_emptied": {"neighbours_A": {"Ru": [2.64, 2.64, 2.64, 2.64, 2.64, 2.64, 2.7, 2.7, 2.7, 2.7, 2.7, 2.7]}, "next_atom_beyond_those_A": 3.78, "Voronoi_volume_A3": 13.5}, "nearest_atom_to_that_site_now_A": 2.61, "Be_to_that_A": 2.79, "over_the_lowest_form_eV": {"r²SCAN": 0.07}}, {"form": "C", "Be": {"neighbours_A": {"Ru": [2.62, 2.62, 2.62, 2.62, 2.65, 2.65, 2.66, 2.66, 2.7, 2.7, 2.72, 2.72]}, "next_atom_beyond_those_A": 3.75, "Voronoi_volume_A3": 13.3, "from_the_nearest_Ru_site_A": 0.04, "Bader_charge_e": 1.41}, "emptiest_Ru_site_before_it_was_emptied": {"neighbours_A": {"Ru": [2.64, 2.64, 2.64, 2.64, 2.64, 2.64, 2.7, 2.7, 2.7, 2.7, 2.7, 2.7]}, "next_atom_beyond_those_A": 3.78, "Voronoi_volume_A3": 13.5}, "nearest_atom_to_that_site_now_A": 2.61, "Be_to_that_A": 4.72, "over_the_lowest_form_eV": {"r²SCAN": 0.1}}], "lowest_form_over_the_lowest_state_of_Be_here_eV": {"r²SCAN": 2.67, "PBEsol": 2.88, "RPBE": 2.51}, "main_hops": [{"hop": 1, "between_forms": ["A", "A"], "atoms_that_move_A": [["Be", 2.77]], "Be_at_the_top": {"neighbours_A": {"Ru": [2.34, 2.34, 2.34, 2.34]}, "next_atom_beyond_those_A": 2.97, "Voronoi_volume_A3": 16.4, "Bader_charge_e": 1.54}, "top_over_its_two_ends_eV": {"r²SCAN": [0.68, 0.68]}, "top_over_the_lowest_form_eV": {"r²SCAN": 0.68}}, {"hop": 2, "between_forms": ["A", "B"], "atoms_that_move_A": [["Ru", 2.55]], "Ru_at_the_top": {"neighbours_A": {"Be": [2.34], "Ru": [2.4, 2.5, 2.62, 2.74, 2.78]}, "next_atom_beyond_those_A": 3.03, "Voronoi_volume_A3": 17.0, "Bader_charge_e": -0.29}, "top_over_its_two_ends_eV": {"r²SCAN": [1.66, 1.59]}, "top_over_the_lowest_form_eV": {"r²SCAN": 1.66}}], "lowest_route_in_any_direction": {"hops_in_a_repeat": 6, "repeat_A": 4.26, "highest_hop": 2, "migration_barrier_eV": {"r²SCAN": 1.66, "PBEsol": 1.72, "RPBE": 1.52}}}, {"defect": "Be as an interstitial, or on a site beside an interstitial Ru atom", "searched": {"PET-MAD": {"starts": 47, "forms": 3, "paths": 24}, "r²SCAN": {"forms": 1, "paths": 1}}, "forms": [{"form": "A", "Be": {"neighbours_A": {"Ru": [2.05, 2.05, 2.05, 2.05, 2.05, 2.05]}, "next_atom_beyond_those_A": 3.31, "Voronoi_volume_A3": 8.6, "from_the_nearest_Ru_site_A": 1.89, "Bader_charge_e": 1.49}, "over_the_lowest_form_eV": {"r²SCAN": 0.0}}], "lowest_form_over_the_lowest_state_of_Be_here_eV": {"r²SCAN": 1.98, "PBEsol": 2.08, "RPBE": 1.88}, "main_hops": [{"hop": 1, "between_forms": ["A", "A"], "atoms_that_move_A": [["Be", 2.13]], "Be_at_the_top": {"neighbours_A": {"Ru": [1.92, 1.92, 1.92]}, "next_atom_beyond_those_A": 2.61, "Voronoi_volume_A3": 9.7, "Bader_charge_e": 1.5}, "top_over_its_two_ends_eV": {"r²SCAN": [1.51, 1.51]}, "top_over_the_lowest_form_eV": {"r²SCAN": 1.51}}], "lowest_route_in_any_direction": {"hops_in_a_repeat": 2, "repeat_A": 4.26, "highest_hop": 1, "migration_barrier_eV": {"r²SCAN": 1.51, "PBEsol": 1.55, "RPBE": 1.42}}}], "at_the_boundary": [{"defect": "Be on a site", "searched": {"PET-MAD": {"starts": 23, "forms": 7}, "r²SCAN": {"forms": 4}}, "forms": [{"form": "A", "Be": {"height_A": 0.71, "neighbours_A": {"Ru": [2.46, 2.47, 2.52, 2.54, 2.64, 2.65, 2.66, 2.67, 2.68, 2.85, 2.93, 3.07]}, "next_atom_beyond_those_A": 3.43, "Voronoi_volume_A3": 13.2, "from_the_nearest_Ru_site_A": 0.09, "Bader_charge_e": 1.45}, "over_the_lowest_form_eV": {"r²SCAN": 0.0}}, {"form": "B", "Be": {"height_A": 1.41, "neighbours_A": {"Ru": [2.45, 2.51, 2.52, 2.56, 2.61, 2.62, 2.66, 2.68, 2.68, 2.7]}, "next_atom_beyond_those_A": 3.0, "Voronoi_volume_A3": 13.2, "from_the_nearest_Ru_site_A": 0.09, "Bader_charge_e": 1.46}, "over_the_lowest_form_eV": {"r²SCAN": 0.04}}, {"form": "C", "Be": {"height_A": 0.0, "neighbours_A": {"Ru": [2.46, 2.47, 2.53, 2.53, 2.6, 2.6, 2.71, 2.72, 2.77, 2.77, 2.93, 2.94]}, "next_atom_beyond_those_A": 3.64, "Voronoi_volume_A3": 13.1, "from_the_nearest_Ru_site_A": 0.03, "Bader_charge_e": 1.46}, "over_the_lowest_form_eV": {"r²SCAN": 0.05}}], "lowest_form_over_the_lowest_state_of_Be_here_eV": {"r²SCAN": 0.0, "PBEsol": 0.0, "RPBE": 0.0}}, {"defect": "Be in place of Ru, with one Ru vacancy", "searched": {"PET-MAD": {"starts": 267, "forms": 239, "paths": 585}, "r²SCAN": {"forms": 20, "paths": 12, "further_tops_looked_at": 6}}, "forms": [{"form": "A", "Be": {"height_A": 0.68, "neighbours_A": {"Ru": [2.41, 2.45, 2.48, 2.54, 2.62, 2.64, 2.65, 2.65, 2.68, 2.95, 2.98, 2.98]}, "next_atom_beyond_those_A": 3.46, "Voronoi_volume_A3": 13.0, "from_the_nearest_Ru_site_A": 0.13, "Bader_charge_e": 1.47}, "emptiest_Ru_site_before_it_was_emptied": {"height_A": 0.72, "neighbours_A": {"Ru": [2.52, 2.57, 2.61, 2.64, 2.65, 2.65, 2.66, 2.67, 2.7, 2.72, 2.99, 3.11]}, "next_atom_beyond_those_A": 3.41, "Voronoi_volume_A3": 13.7}, "nearest_atom_to_that_site_now_A": 2.3, "Be_to_that_A": 4.56, "over_the_lowest_form_eV": {"r²SCAN": 0.0}}, {"form": "B", "Be": {"height_A": 0.0, "neighbours_A": {"Ru": [2.4, 2.43, 2.5, 2.55, 2.59, 2.61, 2.68, 2.68, 2.74, 2.77, 3.02, 3.02]}, "next_atom_beyond_those_A": 3.62, "Voronoi_volume_A3": 13.0, "from_the_nearest_Ru_site_A": 0.03, "Bader_charge_e": 1.48}, "emptiest_Ru_site_before_it_was_emptied": {"height_A": 0.0, "neighbours_A": {"Ru": [2.58, 2.58, 2.61, 2.61, 2.65, 2.65, 2.71, 2.71, 2.78, 2.78, 2.85, 2.85]}, "next_atom_beyond_those_A": 3.63, "Voronoi_volume_A3": 13.7}, "nearest_atom_to_that_site_now_A": 2.35, "Be_to_that_A": 4.68, "over_the_lowest_form_eV": {"r²SCAN": 0.09}}, {"form": "C", "Be": {"height_A": 0.05, "neighbours_A": {"Ru": [2.44, 2.47, 2.51, 2.52, 2.56, 2.58, 2.65, 2.7, 2.76, 2.8, 2.91]}, "next_atom_beyond_those_A": 3.61, "Voronoi_volume_A3": 13.2, "from_the_nearest_Ru_site_A": 0.08, "Bader_charge_e": 1.45}, "emptiest_Ru_site_before_it_was_emptied": {"height_A": 1.34, "neighbours_A": {"Ru": [2.57, 2.58, 2.58, 2.63, 2.67, 2.67, 2.68, 2.69, 2.69, 2.7, 2.85, 3.11]}, "next_atom_beyond_those_A": 3.41, "Voronoi_volume_A3": 13.7}, "nearest_atom_to_that_site_now_A": 2.26, "Be_to_that_A": 2.92, "over_the_lowest_form_eV": {"r²SCAN": 0.19}}, {"form": "D", "Be": {"height_A": 1.41, "neighbours_A": {"Ru": [2.45, 2.53, 2.55, 2.55, 2.59, 2.6, 2.6, 2.65, 2.66, 2.7, 2.95, 3.18]}, "next_atom_beyond_those_A": 3.62, "Voronoi_volume_A3": 13.0, "from_the_nearest_Ru_site_A": 0.09, "Bader_charge_e": 1.45}, "emptiest_Ru_site_before_it_was_emptied": {"height_A": 0.72, "neighbours_A": {"Ru": [2.52, 2.57, 2.61, 2.64, 2.65, 2.65, 2.66, 2.67, 2.7, 2.72, 2.99, 3.11]}, "next_atom_beyond_those_A": 3.41, "Voronoi_volume_A3": 13.7}, "nearest_atom_to_that_site_now_A": 2.37, "Be_to_that_A": 3.42, "over_the_lowest_form_eV": {"r²SCAN": 0.35}}, {"form": "E", "Be": {"height_A": 1.44, "neighbours_A": {"Ru": [2.43, 2.48, 2.54, 2.56, 2.57, 2.6, 2.63, 2.69, 2.69, 2.7]}, "next_atom_beyond_those_A": 3.09, "Voronoi_volume_A3": 13.4, "from_the_nearest_Ru_site_A": 0.1, "Bader_charge_e": 1.44}, "emptiest_Ru_site_before_it_was_emptied": {"height_A": 0.0, "neighbours_A": {"Ru": [2.58, 2.58, 2.61, 2.61, 2.65, 2.65, 2.71, 2.71, 2.78, 2.78, 2.85, 2.85]}, "next_atom_beyond_those_A": 3.63, "Voronoi_volume_A3": 13.7}, "nearest_atom_to_that_site_now_A": 2.42, "Be_to_that_A": 2.92, "over_the_lowest_form_eV": {"r²SCAN": 0.36}}, {"form": "F", "Be": {"height_A": 1.35, "neighbours_A": {"Ru": [2.47, 2.5, 2.56, 2.6, 2.64, 2.65, 2.66, 2.66, 2.72, 2.86, 2.95]}, "next_atom_beyond_those_A": 3.46, "Voronoi_volume_A3": 14.3, "from_the_nearest_Ru_site_A": 0.01, "Bader_charge_e": 1.44}, "emptiest_Ru_site_before_it_was_emptied": {"height_A": 1.34, "neighbours_A": {"Ru": [2.57, 2.58, 2.58, 2.63, 2.67, 2.67, 2.68, 2.69, 2.69, 2.7, 2.85, 3.11]}, "next_atom_beyond_those_A": 3.41, "Voronoi_volume_A3": 13.7}, "nearest_atom_to_that_site_now_A": 2.35, "Be_to_that_A": 2.7, "over_the_lowest_form_eV": {"r²SCAN": 0.61}}], "lowest_form_over_the_lowest_state_of_Be_here_eV": {"r²SCAN": 1.69, "PBEsol": 1.89, "RPBE": 1.61}, "main_hops": [{"hop": 1, "between_forms": ["C", "E"], "atoms_that_move_A": [["Be", 2.99]], "Be_at_the_top": {"height_A": 0.67, "neighbours_A": {"Ru": [2.23, 2.24, 2.3, 2.32, 2.39]}, "next_atom_beyond_those_A": 3.02, "Voronoi_volume_A3": 15.2, "Bader_charge_e": 1.57}, "top_over_its_two_ends_eV": {"r²SCAN": [0.97, 0.8]}, "top_over_the_lowest_form_eV": {"r²SCAN": 1.16}}, {"hop": 2, "between_forms": ["E", "F"], "atoms_that_move_A": [["Ru", 2.37]], "Ru_at_the_top": {"height_A": 0.53, "neighbours_A": {"Be": [2.52], "Ru": [2.54, 2.55, 2.56, 2.78, 2.85, 2.98, 3.02, 3.05]}, "next_atom_beyond_those_A": 3.22, "Voronoi_volume_A3": 17.1, "Bader_charge_e": -0.08}, "top_over_its_two_ends_eV": {"r²SCAN": [1.0, 0.75]}, "top_over_the_lowest_form_eV": {"r²SCAN": 1.36}}, {"hop": 3, "between_forms": ["one that isn't listed", "one that isn't listed"], "atoms_that_move_A": [["Ru", 2.32]], "Ru_at_the_top": {"height_A": 0.66, "neighbours_A": {"Ru": [2.43, 2.56, 2.57, 2.7, 2.87, 2.88, 2.95], "Be": [2.57]}, "next_atom_beyond_those_A": 3.17, "Voronoi_volume_A3": 17.0, "Bader_charge_e": -0.06}, "top_over_the_lowest_form_eV": {"r²SCAN": 1.4}}, {"hop": 4, "between_forms": ["D", "E"], "atoms_that_move_A": [["Ru", 2.48]], "Ru_at_the_top": {"height_A": 0.29, "neighbours_A": {"Ru": [2.36, 2.47, 2.52, 2.59, 2.96, 3.02], "Be": [2.73]}, "next_atom_beyond_those_A": 3.02, "Voronoi_volume_A3": 16.7, "Bader_charge_e": 0.02}, "top_over_its_two_ends_eV": {"r²SCAN": [1.12, 1.12]}, "top_over_the_lowest_form_eV": {"r²SCAN": 1.47}}], "lowest_route_along_[1-100]": {"hops_in_a_repeat": 8, "repeat_A": {"[1-100]": 4.68, "[11-2-6]": 0.0}, "highest_hop": 2, "migration_barrier_eV": {"r²SCAN": 1.36, "PBEsol": 1.35, "RPBE": 1.22}}, "lowest_route_along_[11-2-6]": {"hops_in_a_repeat": 10, "repeat_A": {"[1-100]": 2.34, "[11-2-6]": 4.47}, "highest_hop": 4, "migration_barrier_eV": {"r²SCAN": 1.47, "PBEsol": 1.5, "RPBE": 1.35}}}, {"defect": "Be as an interstitial, or on a site beside an interstitial Ru atom", "searched": {"PET-MAD": {"starts": 154, "forms": 26, "paths": 562}, "r²SCAN": {"forms": 6, "paths": 7, "further_tops_looked_at": 17}}, "forms": [{"form": "A", "Be": {"height_A": 0.09, "neighbours_A": {"Ru": [2.02, 2.06, 2.07, 2.08, 2.4, 2.43, 2.5, 2.52]}, "next_atom_beyond_those_A": 3.32, "Voronoi_volume_A3": 9.3, "from_the_nearest_Ru_site_A": 1.71, "Bader_charge_e": 1.52}, "over_the_lowest_form_eV": {"r²SCAN": 0.0}}, {"form": "B", "Be": {"height_A": 0.89, "neighbours_A": {"Ru": [2.02, 2.06, 2.1, 2.11, 2.31, 2.4, 2.42]}, "next_atom_beyond_those_A": 2.72, "Voronoi_volume_A3": 9.4, "from_the_nearest_Ru_site_A": 1.52, "Bader_charge_e": 1.53}, "over_the_lowest_form_eV": {"r²SCAN": 0.15}}, {"form": "C", "Be": {"height_A": 1.62, "neighbours_A": {"Ru": [2.03, 2.05, 2.12, 2.14, 2.25, 2.37, 2.41]}, "next_atom_beyond_those_A": 2.88, "Voronoi_volume_A3": 9.4, "from_the_nearest_Ru_site_A": 1.39, "Bader_charge_e": 1.53}, "over_the_lowest_form_eV": {"r²SCAN": 0.75}}], "lowest_form_over_the_lowest_state_of_Be_here_eV": {"r²SCAN": 2.02, "PBEsol": 2.15, "RPBE": 1.91}, "main_hops": [{"hop": 1, "between_forms": ["A", "C"], "atoms_that_move_A": [["Be", 2.73]], "Be_at_the_top": {"height_A": 1.36, "neighbours_A": {"Ru": [1.97, 2.02, 2.1, 2.28, 2.32]}, "next_atom_beyond_those_A": 2.59, "Voronoi_volume_A3": 10.3, "Bader_charge_e": 1.51}, "top_over_its_two_ends_eV": {"r²SCAN": [1.04, 0.28]}, "top_over_the_lowest_form_eV": {"r²SCAN": 1.04}}, {"hop": 2, "between_forms": ["A", "B"], "atoms_that_move_A": [["Be", 2.73]], "Be_at_the_top": {"height_A": 0.56, "neighbours_A": {"Ru": [1.94, 2.0, 2.07, 2.24, 2.26]}, "next_atom_beyond_those_A": 2.57, "Voronoi_volume_A3": 10.3, "Bader_charge_e": 1.49}, "top_over_its_two_ends_eV": {"r²SCAN": [1.36, 1.21]}, "top_over_the_lowest_form_eV": {"r²SCAN": 1.36}}], "lowest_route_along_[1-100]": {"hops_in_a_repeat": 4, "repeat_A": {"[1-100]": 4.68, "[11-2-6]": 0.0}, "highest_hop": 1, "migration_barrier_eV": {"r²SCAN": 1.04, "PBEsol": 1.07, "RPBE": 0.96}}, "lowest_route_along_[11-2-6]": {"hops_in_a_repeat": 2, "repeat_A": {"[1-100]": 2.34, "[11-2-6]": 4.47}, "highest_hop": 2, "migration_barrier_eV": {"r²SCAN": 1.36, "PBEsol": 1.39, "RPBE": 1.26}}}], "result": {"in the perfect crystal": {"carried_in_r²SCAN_by": "Be as an interstitial, or on a site beside an interstitial Ru atom", "activation_energy_eV": {"r²SCAN": 3.49, "PBEsol": 3.63, "RPBE": 3.31}}, "along [1-100]": {"carried_in_r²SCAN_by": "Be in place of Ru, with one Ru vacancy", "activation_energy_eV": {"r²SCAN": 3.05, "PBEsol": 3.22, "RPBE": 2.83}}, "along [11-2-6]": {"carried_in_r²SCAN_by": "Be in place of Ru, with one Ru vacancy", "activation_energy_eV": {"r²SCAN": 3.17, "PBEsol": 3.4, "RPBE": 2.96}}, "easiest_top_over_the_lowest_state_in_the_perfect_crystal_eV": {"r²SCAN": 2.29, "PBEsol": 2.45, "RPBE": 2.14}, "easiest_direction_less_the_perfect_crystal_eV": {"r²SCAN": -0.44, "PBEsol": -0.4, "RPBE": -0.47}, "with_the_segregation_energy_counted": {"about": "That difference plus the segregation energy is the change in the activation energy of the flux of Be, while it's dilute and in equilibrium with the perfect crystal. A strongly bound one soon fills its sites, and then gains less."}, "log10_rates": {"about": "The common logarithm of (kT/h) exp(−E/kT), per second, with that activation energy as E. The prefactor is assumed, and entropies and correlation are left out, so it may be off by a few powers of ten.", "at_100_C": {"easiest direction": {"r²SCAN": -28.3, "PBEsol": -30.6, "RPBE": -25.3, "spread": 5.3}, "perfect crystal": {"r²SCAN": -34.2, "PBEsol": -36.1, "RPBE": -31.8, "spread": 4.3}}, "at_400_C": {"easiest direction": {"r²SCAN": -9.7, "PBEsol": -11.0, "RPBE": -8.0, "spread": 3.0}, "perfect crystal": {"r²SCAN": -13.0, "PBEsol": -14.0, "RPBE": -11.6, "spread": 2.4}}}}, "structures": {"of": "Be in place of Ru, with one Ru vacancy, at the boundary, relaxed in r²SCAN", "cell_A": [[9.3673, 0.0, 0.0], [-4.6836, 8.9433, 0.0], [0.0, 0.0, 25.8807]], "boundary_at_z_A": 12.94, "symbols": "Ru Ru Ru Ru Ru Ru Ru Ru Ru Ru Ru Ru Ru Ru Ru Ru Ru Ru Ru Ru Ru Ru Ru Ru Ru Ru Ru Ru Ru Ru Ru Ru Ru Ru Ru Ru Ru Ru Ru Ru Ru Ru Ru Ru Ru Ru Ru Ru Ru Ru Ru Ru Ru Ru Ru Ru Ru Ru Ru Ru Ru Ru Ru Ru Ru Ru Ru Ru Ru Ru Ru Ru Ru Ru Ru Ru Ru Ru Ru Ru Ru Ru Ru Ru Ru Ru Ru Ru Ru Ru Ru Ru Ru Ru Ru Ru Ru Ru Ru Ru Ru Ru Ru Ru Ru Ru Ru Ru Ru Ru Ru Ru Ru Ru Ru Ru Ru Ru Ru Ru Ru Ru Ru Ru Ru Ru Ru Ru Ru Ru Ru Ru Ru Ru Ru Ru Ru Ru Ru Ru Ru Ru Ru Ru Ru Ru Ru Ru Ru Ru Ru Ru Ru Ru Ru Ru Ru Ru Be", "lowest_form_A": [[2.34, 2.52, 0.0], [1.03, 0.38, 0.72], [0.16, 2.82, 1.34], [3.35, 0.81, 1.94], [1.33, 0.81, 23.94], [-0.16, 2.82, 24.54], [3.65, 0.38, 25.16], [0.0, 6.99, 0.0], [-1.31, 4.85, 0.72], [-2.18, 7.29, 1.34], [1.01, 5.28, 1.94], [-1.01, 5.28, 23.94], [-2.5, 7.29, 24.54], [1.31, 4.85, 25.16], [7.02, 2.52, 0.0], [5.72, 0.38, 0.72], [4.84, 2.82, 1.34], [8.03, 0.81, 1.94], [6.02, 0.81, 23.94], [4.53, 2.82, 24.54], [8.33, 0.38, 25.16], [4.68, 6.99, 0.0], [3.38, 4.85, 0.72], [2.5, 7.29, 1.34], [5.69, 5.28, 1.94], [3.68, 5.28, 23.94], [2.18, 7.29, 24.54], [5.99, 4.85, 25.16], [2.49, 3.23, 2.61], [0.96, 1.2, 3.26], [0.17, 3.65, 3.89], [3.29, 1.62, 4.55], [2.5, 4.06, 5.2], [0.94, 2.03, 5.85], [2.49, 0.01, 6.49], [3.27, 2.45, 7.15], [0.15, 0.39, 7.78], [0.91, 2.85, 8.41], [2.47, 0.83, 9.09], [-1.43, 3.29, 9.72], [0.11, 1.24, 10.33], [0.88, 3.67, 10.96], [2.44, 1.76, 11.69], [0.0, 1.98, 12.89], [1.48, 4.05, 13.52], [2.23, 1.65, 14.28], [-0.9, 3.66, 14.82], [-0.11, 1.23, 15.53], [1.44, 3.26, 16.15], [2.2, 0.8, 16.82], [-0.92, 2.85, 17.44], [-0.14, 0.4, 18.11], [1.41, 2.44, 18.74], [2.19, -0.01, 19.4], [-0.94, 2.03, 20.03], [2.18, 4.06, 20.68], [1.4, 1.62, 21.33], [-0.17, 3.65, 21.98], [3.72, 1.2, 22.62], [2.19, 3.22, 23.27], [0.15, 7.7, 2.61], [-1.38, 5.67, 3.26], [-2.17, 8.13, 3.89], [0.95, 6.1, 4.55], [0.16, 8.54, 5.2], [-1.4, 6.51, 5.85], [0.15, 4.47, 6.48], [0.93, 6.91, 7.12], [-2.2, 4.89, 7.77], [-1.42, 7.32, 8.44], [0.13, 5.29, 9.06], [-3.76, 7.72, 9.74], [-2.22, 5.71, 10.39], [-1.36, 8.12, 11.04], [0.13, 6.1, 11.63], [-3.66, 8.6, 12.2], [-2.33, 6.43, 12.92], [-0.98, 8.54, 13.68], [-0.09, 6.08, 14.22], [-3.31, 8.12, 14.88], [-2.45, 5.68, 15.5], [-0.92, 7.72, 16.17], [-0.13, 5.28, 16.8], [-3.27, 7.3, 17.45], [-2.48, 4.87, 18.1], [-0.93, 6.9, 18.76], [-0.15, 4.46, 19.39], [-3.28, 6.5, 20.03], [-0.16, 8.53, 20.68], [-0.95, 6.09, 21.33], [-2.52, 8.12, 21.99], [1.38, 5.67, 22.62], [-0.15, 7.7, 23.27], [7.17, 3.23, 2.62], [5.64, 1.2, 3.26], [4.86, 3.65, 3.89], [7.97, 1.62, 4.55], [7.18, 4.06, 5.2], [5.62, 2.03, 5.85], [7.18, 0.01, 6.49], [7.95, 2.44, 7.15], [4.83, 0.4, 7.78], [5.6, 2.86, 8.41], [7.16, 0.83, 9.1], [3.26, 3.28, 9.71], [4.8, 1.25, 10.33], [5.54, 3.68, 10.97], [7.1, 1.78, 11.7], [4.64, 1.99, 12.88], [6.13, 4.03, 13.53], [6.91, 1.63, 14.28], [3.77, 3.67, 14.85], [4.58, 1.23, 15.53], [6.13, 3.26, 16.15], [6.88, 0.8, 16.82], [3.77, 2.85, 17.43], [4.54, 0.4, 18.11], [6.1, 2.44, 18.75], [6.87, -0.01, 19.4], [3.74, 2.03, 20.03], [6.86, 4.06, 20.68], [6.08, 1.62, 21.33], [4.51, 3.65, 21.98], [8.41, 1.2, 22.62], [6.88, 3.22, 23.27], [4.83, 7.7, 2.61], [3.3, 5.67, 3.26], [2.51, 8.13, 3.89], [5.63, 6.1, 4.55], [4.84, 8.54, 5.2], [3.28, 6.51, 5.85], [4.83, 4.47, 6.48], [5.62, 6.91, 7.12], [2.48, 4.89, 7.76], [3.26, 7.32, 8.44], [4.81, 5.29, 9.05], [0.94, 7.73, 9.72], [2.47, 5.7, 10.4], [3.32, 8.12, 11.04], [4.77, 6.07, 11.65], [1.03, 8.63, 12.21], [2.36, 6.45, 12.92], [3.71, 8.55, 13.68], [4.6, 6.08, 14.22], [1.37, 8.11, 14.88], [2.24, 5.68, 15.5], [3.76, 7.72, 16.17], [4.56, 5.28, 16.8], [1.42, 7.31, 17.45], [2.2, 4.87, 18.1], [3.75, 6.9, 18.76], [4.53, 4.46, 19.39], [1.4, 6.5, 20.03], [4.52, 8.53, 20.68], [3.74, 6.09, 21.33], [2.17, 8.12, 21.99], [6.07, 5.67, 22.62], [4.54, 7.7, 23.27], [-1.19, 4.13, 12.26]], "top_of_the_easiest_route_A": [[2.34, 2.52, 0.0], [1.03, 0.38, 0.72], [0.16, 2.82, 1.34], [3.35, 0.81, 1.94], [1.33, 0.81, 23.94], [-0.16, 2.82, 24.54], [3.65, 0.38, 25.16], [0.0, 6.99, 0.0], [-1.31, 4.85, 0.72], [-2.18, 7.29, 1.34], [1.01, 5.28, 1.94], [-1.01, 5.28, 23.94], [-2.5, 7.29, 24.54], [1.31, 4.85, 25.16], [7.02, 2.52, 0.0], [5.72, 0.38, 0.72], [4.84, 2.82, 1.34], [8.03, 0.81, 1.94], [6.02, 0.81, 23.94], [4.53, 2.82, 24.54], [8.33, 0.38, 25.16], [4.68, 6.99, 0.0], [3.38, 4.85, 0.72], [2.5, 7.29, 1.34], [5.69, 5.28, 1.94], [3.68, 5.28, 23.94], [2.18, 7.29, 24.54], [5.99, 4.85, 25.16], [2.5, 3.22, 2.61], [0.98, 1.18, 3.26], [0.2, 3.63, 3.89], [3.33, 1.59, 4.55], [2.55, 4.03, 5.2], [0.99, 1.99, 5.85], [2.56, -0.04, 6.5], [3.35, 2.39, 7.12], [0.22, 0.37, 7.8], [1.01, 2.79, 8.42], [2.57, 0.75, 9.06], [-1.33, 3.19, 9.72], [0.24, 1.18, 10.37], [1.08, 3.56, 11.05], [-1.24, 3.95, 12.28], [1.15, 4.29, 13.55], [1.06, 1.74, 13.47], [-1.03, 3.74, 14.87], [-0.27, 1.3, 15.61], [1.33, 3.3, 16.08], [2.11, 0.88, 16.82], [-1.01, 2.92, 17.49], [-0.23, 0.46, 18.11], [1.34, 2.49, 18.75], [2.12, 0.05, 19.37], [-1.0, 2.07, 20.04], [2.13, 4.1, 20.68], [1.36, 1.65, 21.33], [-0.2, 3.68, 21.98], [3.7, 1.22, 22.62], [2.17, 3.24, 23.27], [0.16, 7.69, 2.62], [-1.36, 5.66, 3.26], [-2.14, 8.1, 3.9], [0.98, 6.07, 4.55], [0.21, 8.5, 5.2], [-1.35, 6.47, 5.85], [0.21, 4.43, 6.49], [1.0, 6.85, 7.13], [-2.12, 4.82, 7.77], [-1.34, 7.26, 8.41], [0.22, 5.22, 9.08], [-3.68, 7.66, 9.71], [-2.12, 5.61, 10.37], [-1.28, 8.07, 11.02], [0.2, 6.0, 11.66], [-3.55, 8.49, 12.18], [-2.23, 6.41, 12.88], [-1.31, 8.82, 13.59], [-0.21, 6.31, 14.31], [-3.42, 8.28, 14.84], [-2.51, 5.78, 15.52], [-1.02, 7.84, 16.19], [-0.21, 5.35, 16.8], [-3.35, 7.37, 17.45], [-2.57, 4.93, 18.11], [-1.0, 6.95, 18.75], [-0.21, 4.51, 19.4], [-3.34, 6.54, 20.03], [-0.21, 8.56, 20.68], [-0.98, 6.12, 21.33], [-2.55, 8.15, 21.98], [1.36, 5.69, 22.63], [-0.17, 7.71, 23.27], [7.19, 3.22, 2.61], [5.66, 1.18, 3.26], [4.88, 3.63, 3.89], [8.01, 1.6, 4.55], [7.23, 4.03, 5.2], [5.68, 1.99, 5.84], [7.24, -0.04, 6.49], [8.03, 2.4, 7.13], [4.9, 0.36, 7.78], [5.7, 2.8, 8.41], [7.25, 0.76, 9.08], [3.36, 3.2, 9.72], [4.94, 1.17, 10.35], [5.71, 3.6, 10.99], [7.24, 1.56, 11.68], [3.36, 4.01, 12.24], [4.7, 1.95, 12.86], [5.92, 4.18, 13.61], [6.76, 1.73, 14.29], [3.61, 3.67, 14.84], [4.49, 1.3, 15.52], [6.0, 3.36, 16.17], [6.78, 0.89, 16.81], [3.68, 2.89, 17.45], [4.46, 0.46, 18.12], [6.02, 2.49, 18.76], [6.81, 0.04, 19.4], [3.68, 2.07, 20.04], [6.82, 4.1, 20.68], [6.04, 1.65, 21.33], [4.48, 3.68, 21.98], [8.39, 1.22, 22.63], [6.86, 3.24, 23.27], [4.84, 7.69, 2.62], [3.32, 5.66, 3.26], [2.54, 8.1, 3.9], [5.67, 6.07, 4.55], [4.89, 8.5, 5.2], [3.33, 6.47, 5.84], [4.89, 4.43, 6.48], [5.68, 6.87, 7.12], [2.56, 4.82, 7.76], [3.35, 7.26, 8.42], [4.92, 5.24, 9.06], [1.02, 7.66, 9.72], [2.55, 5.63, 10.36], [3.37, 8.09, 11.0], [4.85, 6.02, 11.66], [0.99, 8.48, 12.28], [2.49, 6.47, 12.88], [3.66, 8.75, 13.6], [4.5, 6.22, 14.33], [1.37, 8.21, 14.89], [2.16, 5.75, 15.5], [3.64, 7.81, 16.19], [4.44, 5.32, 16.79], [1.34, 7.37, 17.45], [2.12, 4.91, 18.08], [3.68, 6.94, 18.75], [4.47, 4.51, 19.4], [1.35, 6.54, 20.03], [4.47, 8.56, 20.68], [3.7, 6.12, 21.33], [2.14, 8.14, 21.98], [6.04, 5.69, 22.63], [4.52, 7.71, 23.26], [2.59, 1.5, 11.48]]}, "run_times": ["search for forms and paths on the learned potential PET-MAD, 23 runs (95 to 161 atoms): 2 to 1,127 s each on 8 vCPUs (AMD EPYC, Intel Xeon).", "search for forms and paths on the learned potential PET-MAD, 2 runs (159 to 161 atoms): 2,227 to 5,157 s each on 16 vCPUs (AMD EPYC, Intel Xeon).", "force constants on the learned potential PET-MAD, from which DFT's optimiser starts, 20 runs (159 to 161 atoms): 44 to 258 s each on 8 vCPUs (AMD EPYC, Intel Xeon).", "r²SCAN relaxations of forms, paths and saddles in the DFT code, 24 runs (159 to 161 atoms): 16 to 146 s each on one H100.", "r²SCAN single point, with a search for lower electronic states, in the DFT code, 19 runs (159 to 161 atoms): 60 to 85 s each on one H100.", "PBEsol stresses of the perfect crystal, for its lattice, in the DFT code (2 atoms): 13 s on 16 vCPUs (AMD EPYC).", "PBEsol single point, with a search for lower electronic states, in the DFT code, 8 runs (159 to 161 atoms): 27 to 33 s each on one H100.", "RPBE stresses of the perfect crystal, for its lattice, in the DFT code (2 atoms): 13 s on 16 vCPUs (AMD EPYC).", "RPBE single point, with a search for lower electronic states, in the DFT code, 9 runs (159 to 161 atoms): 29 to 44 s each on one H100.", "PBEsol single point, with a search for lower electronic states, in the DFT code (160 atoms): 29 s on one H200.", "r²SCAN relaxations of forms, paths and saddles in the DFT code, 12 runs (95 to 97 atoms): 232 to 610 s each on 8 vCPUs (AMD EPYC 9755).", "r²SCAN single point, with a search for lower electronic states, in the DFT code, 9 runs (95 to 97 atoms): 676 to 1,667 s each on 8 vCPUs (AMD EPYC, AMD EPYC 9755).", "PBEsol single point, with a search for lower electronic states, in the DFT code, 6 runs (95 to 97 atoms): 238 to 607 s each on 8 vCPUs (AMD EPYC, AMD EPYC 9755).", "RPBE single point, with a search for lower electronic states, in the DFT code, 6 runs (95 to 97 atoms): 251 to 556 s each on 8 vCPUs (AMD EPYC, AMD EPYC 9755)."]}